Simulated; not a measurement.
{"formula": "RbSbSe2", "space_group": "P-1", "property": "electric field gradients and quadrupole couplings", "method": {"name": "r²SCAN+rVV10", "program": "dft", "known_error": "In our tests on 74 crystals, 83 quadrupole couplings of various elements lay typically 10% from the measured ones, and within 25% four times in five, though small ones can be far off."}, "notes": ["The gradients are for atoms at rest. Vzz is the tensor's principal value of largest size. A coupling is the size of eQVzz/h, for the isotope's tabulated quadrupole moment Q (Stone, IAEA, INDC(NDS)-0833, 2021). A site's number counts its element's sites in the structure's order.", "Spin–orbit coupling is left out, which can move the gradients at and beside Sb. In our tests it moved some heavy elements' by next to nothing, and Bi's in Bi₂Se₃ by over half.", "The remaining notes are on the crystal's structure and ground state.", "The gap in r²SCAN+rVV10 is typically 20 to 30% too narrow, by our tests."], "caution": "Some of these results are doubtful; see the notes after them.", "values": {"sites": {"Rb1": {"Vzz_1e21_V_per_m2": 2.1, "asymmetry": 0.54, "isotope": "87Rb", "quadrupole_coupling_size_MHz": 6.77, "highest_NQR_line_MHz": 3.55}, "Rb2": {"Vzz_1e21_V_per_m2": -2.96, "asymmetry": 0.2, "isotope": "87Rb", "quadrupole_coupling_size_MHz": 9.54, "highest_NQR_line_MHz": 4.8}, "Sb1": {"Vzz_1e21_V_per_m2": -22.3, "asymmetry": 0.59, "Vzz_axis": "at 45° to its shortest bond (to Se)", "isotope": "121Sb", "quadrupole_coupling_size_MHz": 293, "highest_NQR_line_MHz": 83.0}, "Sb2": {"Vzz_1e21_V_per_m2": -23.3, "asymmetry": 0.72, "Vzz_axis": "at 50° to its shortest bond (to Se)", "isotope": "121Sb", "quadrupole_coupling_size_MHz": 305, "highest_NQR_line_MHz": 84.5}, "Se1": {"Vzz_1e21_V_per_m2": 29.2, "asymmetry": 0.77}, "Se2": {"Vzz_1e21_V_per_m2": -29.9, "asymmetry": 0.73}, "Se3": {"Vzz_1e21_V_per_m2": 31.4, "asymmetry": 0.53}, "Se4": {"Vzz_1e21_V_per_m2": -28.1, "asymmetry": 0.94}}}, "structure": {"cell": {"a": 6.632, "b": 6.69, "c": 12.632, "alpha": 101.14, "beta": 99.34, "gamma": 104.26}, "sites": [["Rb", "2i", 0.173, 0.4386, 0.348], ["Rb", "2i", 0.2152, 0.8919, 0.0784], ["Sb", "2i", 0.2787, 0.9845, 0.5845], ["Sb", "2i", 0.3003, 0.4121, 0.8478], ["Se", "2i", 0.2523, 0.0107, 0.818], ["Se", "2i", 0.2846, 0.3795, 0.6231], ["Se", "2i", 0.2979, 0.4218, 0.0925], ["Se", "2i", 0.3225, 0.9815, 0.3646]], "relaxed_in": "r²SCAN+rVV10", "starting_structure": "a calculated one from the Open Quantum Materials Database"}, "ground_state": {"method": "r²SCAN+rVV10", "program": "dft", "energy_above_hull_meV_per_atom": 0, "magnetic_order": "none"}, "notes_on_the_results": {"notes": ["By Löwdin's projections, Sb1's p orbital along the axis of Vzz holds 1.02 electrons, and the two across it 0.80 each on average; Sb2's p orbital along the axis of Vzz holds 1.04 electrons, and the two across it 0.80 each on average. These counts move charge from anions to cations, so they compare only between sites with like neighbours, and to about 0.03 electron. In our tests such counts followed large changes of a gradient, but not always those of about 10%.", "Where the asymmetry is near 1, Vzz's sign and axis say little."]}, "run_times": {"this_property": ["r²SCAN+rVV10 single point with electric field gradients (16 atoms, 84 k-points): 23 s on 16 vCPUs (AMD EPYC).", "r²SCAN+rVV10 single point (16 atoms, 84 k-points): 27 s on 16 vCPUs (AMD EPYC).", "Together these used 13 vCPU-minutes."]}}